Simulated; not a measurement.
{"formula": "Sc2(SeO3)3", "space_group": "P6_3/m", "property": "effective masses", "method": {"name": "r²SCAN without spin–orbit coupling or phonons, as the bare bands' conductivity masses, averaged over each edge's carriers at 300 K", "program": "The DFT code and BoltzTraP2 26.3.1", "known_error": "We have no test on bands as narrow as its holes', whose masses depend strongly on the functional, and whose real carriers often hop as small polarons, while in our tests the electrons' masses of 12 semiconductors were 8% off HSE06's."}, "notes": ["A carrier's mass is the harmonic mean over directions.", "The distance to the next band is the least at one k-point, among the states within 0.1 eV of the edge.", "The remaining notes are on the crystal's structure and ground state.", "The gap in r²SCAN is typically 20 to 30% too narrow, by our tests."], "values": {"electron_mass_mₑ": 1.3, "electron_masses_by_direction_mₑ": {"in the ab plane": 2.2, "along c": 0.71}, "electron_density_of_states_mass_mₑ": 1.4, "effective_density_of_conduction_states_at_300_K_per_cm3": 4.2e+19, "conduction_bottom_at": "Γ", "distance_to_the_next_conduction_band_eV": 0.32, "hole_mass_mₑ": 6.9, "hole_masses_by_direction_mₑ": {"in the ab plane": 5.2, "along c": 20}, "hole_density_of_states_mass_mₑ": 14, "effective_density_of_valence_states_at_300_K_per_cm3": 1.3e+21, "valence_top_at": "H", "distance_to_the_next_valence_band_eV": 0.0}, "structure": {"cell": {"a": 8.187, "c": 7.671}, "sites": [["Sc", "4f", "1/3", "2/3", 0.0449], ["Se", "6h", 0.3018, 0.0319, 0.25], ["O", "6h", 0.1275, 0.509, 0.25], ["O", "12i", 0.1678, 0.7489, 0.5783]], "relaxed_in": "r²SCAN", "starting_structure": "a measured one from the Crystallography Open Database"}, "ground_state": {"method": "r²SCAN", "program": "dft", "energy_above_hull_meV_per_atom": 0, "magnetic_order": "none"}, "notes_on_the_results": {"notes": ["Two bands meet at the valence top."]}, "run_times": {"this_property": ["r²SCAN single point with band energies, 5 runs (28 atoms, 3×3×3 k-mesh): from 8 s (bands at 20 k-points) to 42 s (bands at 320 k-points) on 16 vCPUs (AMD EPYC), summing to 1.9 min.", "r²SCAN single point with band energies (28 atoms, 3×3×3 k-mesh, bands at 1 k-point): 10 s on 4 vCPUs (AMD EPYC).", "BoltzTraP2, band interpolation and Boltzmann transport (28 atoms, 11 bands, 185 irreducible k-points): 4 s on 4 vCPUs (AMD EPYC).", "Together these used 32 vCPU-minutes."]}}